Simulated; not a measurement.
{"formula": "Rb3Tl3PbCl8", "space_group": "R-3m", "property": "orbital make-up of the electronic states", "method": {"name": "r²SCAN+rVV10, with Löwdin's projections of the states", "program": "our DFT code", "known_error": "In our tests on 61 crystals, our DFT code and VASP agreed within 0.05 eV on a centre and 1 point on a share nine times in ten, but another choice of orbitals often changes a share by 10 to 60% of itself, and typically moves a centre by 0.1 eV, or by 0.3 for an early metal's d and 0.7 for a metal's p."}, "notes": ["Our DFT code projects the states on free atoms' orbitals, made orthogonal by Löwdin's method, and our own script averages over energy, so counts and shares are approximate.", "A shell's centre is the mean energy of the middle 80% of its filled states, over all its element's atoms, and its marks are the means around their 10% and 90% points. Its count includes its share of the bonds, so a formally empty shell has one too.", "Energies are from the valence-band top, and states are counted down to −17 eV. A shell may have gaps between its marks, so its centre is a mean and needn't be a level. Weight in a distant band can pull a mark far out, and the centre too.", "The shares of the highest filled and the lowest empty state are means over any states that are degenerate with them. Those within 0.3 eV can differ, since a flatter band nearby can outweigh that state.", "The rest of the states lies in shells that aren't named, such as most elements' outer s, or in no orbital, as between the atoms. Most metals' empty p shells aren't projected on, so their neighbours' counts and shares take in part of that weight.", "These states are calculated without spin–orbit coupling, which would split Pb 6p, Rb 4p and Tl 6p.", "The remaining notes are on the crystal's structure and ground state.", "Without spin–orbit coupling, the gap in r²SCAN+rVV10 of a halide of Tl or Pb is typically about 10% too narrow.", "With spin–orbit coupling a gap in r²SCAN+rVV10 is usually too narrow, so it needn't be nearer the real one than the gap without."], "values": {"filled_shells": {"Rb 4p": {"electrons_per_atom": 6.0, "centre_eV": -9.05, "lower_mark_eV": -9.1, "upper_mark_eV": -9.0}, "Tl 6s": {"electrons_per_atom": 1.9, "centre_eV": -2.84, "lower_mark_eV": -3.9, "upper_mark_eV": -0.1}, "Tl 6p": {"electrons_per_atom": 0.7, "centre_eV": null, "lower_mark_eV": null, "upper_mark_eV": -1.4}, "Pb 6s": {"electrons_per_atom": 2.0, "centre_eV": -5.66, "lower_mark_eV": -7.0, "upper_mark_eV": 0.0}, "Pb 6p": {"electrons_per_atom": 1.3, "centre_eV": null, "lower_mark_eV": null, "upper_mark_eV": -2.1}, "Cl 3p": {"electrons_per_atom": 5.6, "centre_eV": -1.44, "lower_mark_eV": -2.6, "upper_mark_eV": -0.5}}, "shares_within_0.3_eV_of_the_valence_band_top_percent": {"Cl 3p": 70, "Tl 6s": 23, "Pb 6s": 5, "the rest": 2}, "shares_within_0.3_eV_of_the_conduction_band_bottom_percent": {"Tl 6p": 54, "Pb 6p": 22, "Cl 3p": 3, "the rest": 21}, "shares_of_the_highest_filled_state_percent": {"Cl 3p": 75, "Pb 6s": 15, "Tl 6s": 9, "the rest": 1}, "shares_of_the_lowest_empty_state_percent": {"Tl 6p": 52, "Pb 6p": 20, "Cl 3p": 1, "the rest": 27}}, "structure": {"cell": {"a": 9.007, "c": 22.769}, "sites": [["Rb", "9d", 0.5, 0, 0.5], ["Tl", "9e", 0.5, 0, 0], ["Pb", "3a", 0, 0, 0], ["Cl", "6c", 0, 0, 0.2515], ["Cl", "18h", 0.1511, 0.8489, 0.0744]], "relaxed_in": "r²SCAN+rVV10", "starting_structure": "a calculated one from the Alexandria database"}, "ground_state": {"method": "r²SCAN+rVV10", "program": "our DFT code", "energy_above_hull_meV_per_atom": 47, "magnetic_order": "none"}, "notes_on_the_results": {"notes": ["Part of Tl 6p lies far down, among the s bands, which pull its lower mark down to −13.7 eV, and can pull its centre too, which comes out at −4.04 eV, so neither is given as a value.", "Part of Pb 6p lies far down, among the s bands, which pull its lower mark down to −13.8 eV, and can pull its centre too, which comes out at −3.82 eV, so neither is given as a value.", "The highest energy at which Rb 4p holds most of the states is −8.94 eV, and the next band begins 2.40 eV above that."]}, "run_times": {"this_property": ["Our DFT code, r²SCAN+rVV10 single point with density of states (15 atoms, 4×4×4 k-mesh, 8×8×8 k-mesh for the density of states): 66 s on 16 vCPUs (Intel Xeon)."]}}